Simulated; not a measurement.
{"formula": "Y5Rh2Ir", "space_group": "Pbam", "property": "plasma frequency and Fermi velocity", "method": {"name": "r²SCAN", "program": "The DFT code and BoltzTraP2 26.3.1", "known_error": "In our tests on 28 metals, its plasma frequencies missed the measured ones by 13% in the median and were mostly too high, most of all in the magnets Fe and FeSn, at 1.7 and 2.6 times the measured."}, "notes": ["BoltzTraP2 interpolated the bands from 665 irreducible k-points. The sums over the Fermi surface are at 300 K, without spin–orbit coupling. The plasma frequency is Drude's, unscreened. All electrons are taken to have one mean free path λ, which isn't calculated. Correlations that make electrons heavier are left out."], "values": {"plasma_frequency_eV": 2.39, "rms_fermi_velocity_1e5_m_per_s": 3.34, "resistivity_times_mean_free_path_1e-16_ohm_m2": 30.3, "lowest_plasma_frequency_eV": 2.24, "highest_plasma_frequency_eV": 2.55, "resistivity_times_mean_free_path_along_best_axis_1e-16_ohm_m2": 27.9, "resistivity_times_mean_free_path_along_worst_axis_1e-16_ohm_m2": 32.0}, "structure": {"cell": {"a": 7.561, "b": 12.198, "c": 4.199}, "sites": [["Y", "2a", 0, 0, 0], ["Y", "4g", 0.1679, 0.2971, 0], ["Y", "4h", 0.1712, 0.596, 0.5], ["Rh", "4h", 0.0258, 0.8277, 0.5], ["Ir", "2c", 0, 0.5, 0]], "relaxed_in": "r²SCAN", "starting_structure": "a calculated one from the Alexandria database"}, "ground_state": {"method": "r²SCAN", "program": "dft", "energy_above_hull_meV_per_atom": 51, "magnetic_order": "none"}, "notes_on_the_results": {"notes": ["The plasma frequency is 2.55 eV along b, 2.39 along c and 2.24 along a, with a root mean square of 2.39. On their own k-mesh, these sums have 0.48 states per eV and atom at the Fermi level.", "The resistivity times λ is 27.9 × 10⁻¹⁶ Ω m² along b, 31.2 along c and 32.0 along a, with a harmonic mean of 30.3."]}, "run_times": {"this_property": ["r²SCAN single point with band energies, 7 runs (16 atoms, 112 k-points): from 13 s (bands at 108 k-points) to 45 s (bands at 255 k-points) on 16 vCPUs, summing to 3.1 min.", "BoltzTraP2, band interpolation and Boltzmann transport, 4 runs (16 atoms): from 5 s (9 bands, 46 irreducible k-points) to 7 s (10 bands, 665 irreducible k-points) on 4 vCPUs (AMD EPYC), summing to 22 s.", "Together these used 51 vCPU-minutes."]}}